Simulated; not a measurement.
{"formula": "C11H16Cl3N5Pd", "space_group": "P-1", "property": "spin–orbit splittings at the band edges", "method": {"name": "r²SCAN with spin–orbit coupling", "program": "dft", "known_error": "In our tests on 11 semiconductors with no atom heavier than tellurium, r²SCAN's split-off energies were typically 5% under the measured ones (in Carrier and Wei, arXiv:cond-mat/0403409), while its gaps are usually too narrow, and its spin splittings have had only one test against measurement (Sakano et al., arXiv:1205.3005)."}, "notes": ["The bands, and so the gap, were made self-consistent with spin–orbit coupling, with no atom moved.", "The crystal has an inversion, which with time reversal keeps every level twofold, so no band's spins are split.", "Coordinates of k are in the reciprocal axes of the conventional cell.", "The remaining notes are on the crystal's structure and ground state.", "In a crystal of molecules, the gap in r²SCAN+rVV10 was typically 35 to 45% narrower than by G₀W₀ in our tests."], "values": {"r²SCAN_gap_without_the_coupling_eV": 2.55, "r²SCAN_gap_with_the_coupling_eV": 2.5, "valence_top_at": "near k = (0.29, 0.5, 0.58)", "conduction_bottom_at": "zone-boundary point k = (0.5, 0, 0.5)", "valence_spin_splitting_meV": 0, "valence_spin_splitting_coefficient_α_eV_Å": 0, "conduction_spin_splitting_meV": 0, "conduction_spin_splitting_coefficient_α_eV_Å": 0}, "structure": {"cell": {"a": 8.2, "b": 8.446, "c": 11.504, "alpha": 79.25, "beta": 67.91, "gamma": 82.27}, "sites": [["Pd", "2i", 0.1022, 0.3167, 0.4334], ["C", "2i", 0.0083, 0.2031, 0.9653], ["C", "2i", 0.0507, 0.2225, 0.0675], ["C", "2i", 0.0933, 0.2885, 0.8464], ["C", "2i", 0.1764, 0.3273, 0.0528], ["C", "2i", 0.2137, 0.5765, 0.6358], ["C", "2i", 0.2132, 0.4005, 0.8312], ["C", "2i", 0.2547, 0.4183, 0.9352], ["C", "2i", 0.2668, 0.7812, 0.444], ["C", "2i", 0.3538, 0.8976, 0.1489], ["C", "2i", 0.378, 0.9776, 0.2492], ["C", "2i", 0.461, 0.9243, 0.8058], ["N", "2i", 0.0506, 0.5617, 0.6541], ["N", "2i", 0.1038, 0.803, 0.4496], ["N", "2i", 0.2973, 0.4944, 0.7135], ["N", "2i", 0.3174, 0.6767, 0.5346], ["N", "2i", 0.4004, 0.8562, 0.3515], ["H", "2i", -0.0138, 0.4863, 0.733], ["H", "2i", 0.088, 0.8803, 0.0228], ["H", "2i", 0.0835, 0.8863, 0.3799], ["H", "2i", 0.0711, 0.2626, 0.765], ["H", "2i", 0.2119, 0.3395, 0.1323], ["H", "2i", 0.2454, 0.8181, 0.1894], ["H", "2i", 0.2618, 0.0589, 0.2904], ["H", "2i", 0.3496, 0.5035, 0.9235], ["H", "2i", 0.3284, 0.9898, 0.0765], ["H", "2i", 0.3421, 1.0026, 0.8446], ["H", "2i", 0.4186, 0.5292, 0.7009], ["H", "2i", 0.4427, 0.6861, 0.5293], ["H", "2i", 0.4471, 0.8668, 0.733], ["H", "2i", 0.4737, 0.8241, 0.1039], ["H", "2i", 0.4732, 0.8301, 0.8817], ["H", "2i", 0.4835, 0.151, 0.6345], ["Cl", "2i", 0.0538, 0.889, 0.7851], ["Cl", "2i", 0.2847, 0.1676, 0.5342], ["Cl", "2i", 0.3294, 0.4635, 0.284]], "relaxed_in": "r²SCAN+rVV10", "starting_structure": "a measured one from the Crystallography Open Database"}, "ground_state": {"method": "r²SCAN+rVV10", "program": "dft", "energy_above_hull_meV_per_atom": 199, "magnetic_order": "none"}, "notes_on_the_results": {"notes": ["Without the coupling, neither edge is a threefold level that lies clear of the other bands, so no split-off energy is given.", "The remaining notes are on the crystal's structure and ground state.", "Its volume ends 7% smaller than in the measured structure from which it began. The calculation leaves out thermal and zero-point expansion."]}, "run_times": {"this_property": ["r²SCAN single point, 2 runs (72 atoms): 17 s (18 k-points) and 48 s (72 k-points) on 16 vCPUs (Intel Xeon).", "r²SCAN single point with band energies, 3 runs (72 atoms, 18 k-points): from 47 s (bands at 69 k-points) to 73 s (bands at 60 k-points) on 16 vCPUs (Intel Xeon), summing to 2.9 min.", "r²SCAN+SOC single point with band energies (72 atoms, 18 k-points, with a search for the band edges over many further k-points): 22 s on 16 vCPUs (AMD EPYC).", "Together these used 70 vCPU-minutes."]}}